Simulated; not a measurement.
{"formula": "TiCu2", "space_group": "Cmcm", "property": "core-level shift in X-ray photoemission", "of": {"line": "Ti 2p", "reference": "titanium, in space group 194"}, "method": {"name": "r²SCAN without spin–orbit coupling, with a core electron lifted to the Fermi level on one atom in a supercell of 48 atoms, and the valence electrons relaxed (ΔSCF), with collinear spins in the supercells of both the crystal and the reference. Our own script subtracts the reference crystal's result", "program": "VASP 6.6.1", "known_error": "Our only tests on magnets were ten lines of Fe, Co, Ni, NiO, Co₃Sn₂S₂, CuBi₂O₄ and VN (to which r²SCAN gives moments), of which divalent Cu's lay 1.5 eV below the measured one, and the others from 0.7 below to 0.4 above, while in ionic oxides without moments most lines were about 1 eV too high. Those tests allowed no spin in the references, or in crystals without moments."}, "notes": ["A positive shift is a higher binding energy than the reference's. The initial-state part is from the level's depth in the ground state, and the screening part is positive where the hole is screened less well than in the reference. Satellites, vibrations and surfaces are left out.", "The reference was calculated at its measured structure.", "The remaining notes are on the crystal's structure and ground state.", "r²SCAN can give a metal moments that are too large, or that the real one lacks, and can choose the wrong order."], "caution": "Some of these results are doubtful; see the notes after them.", "values": {"binding_energy_from_the_fermi_level_eV": 454.01, "binding_energy_shift_eV": 0.21, "initial_state_part_eV": 0.33, "screening_part_eV": -0.12, "counted_from": "the Fermi level", "reference_counted_from": "the Fermi level"}, "structure": {"cell": {"a": 7.958, "b": 4.523, "c": 4.374}, "sites": [["Ti", "4c", 0, 0.2044, 0.25], ["Cu", "8g", 0.1733, 0.6871, 0.25]], "relaxed_in": "r²SCAN", "starting_structure": "a calculated one from the Materials Project"}, "ground_state": {"method": "r²SCAN", "program": "our DFT code", "energy_above_hull_meV_per_atom": 0, "magnetic_order": "antiferromagnetic"}, "notes_on_the_results": {"notes": ["The spins were started in the crystal's antiferromagnetic order. The calculated moment on Ti, if it is real, would split the line into a multiplet. That is left out, since the level is averaged over both spins, so a spectrum's tallest peak may lie elsewhere. The hole changes its atom's valence moment from 0.6 to 2.1 μB. A real line then has satellites, and this is the energy of its best screened part.", "In the reference, the hole changes its atom's moment from 0.0 to 2.2 μB, which is part of the screening there.", "The level's depth is from the crystal's own cell, and the screening part from two runs of the supercell with the same settings, with the hole and without. There the hole's atom is a species of its own, and the others may have softer PAW files. In the reference, the hole's atom was started with 2 μB, which lasts only with the hole, and the energy with the hole was minimised directly, since mixing can lose that moment. A moment can lower a hole's energy by tenths of an eV, so this shift shouldn't be set beside one that was calculated without spin. No other start or filling of the orbitals was tried. With the hole, the reference's other atoms take moments of up to 0.4 μB, so its energy may depend somewhat on the supercell's size."]}, "run_times": {"this_property": ["VASP, r²SCAN ground state with its core levels, 2 runs: 37 s (2 atoms, 6,776 k-points) and 6.9 min (12 atoms, 576 k-points, spin-polarised) on 16 vCPUs (AMD EPYC).", "VASP, r²SCAN ΔSCF core-level binding energy from a ground state and a core-hole run, 2 runs (spin-polarised): 40 min (48 atoms, 45 k-points) and 47 min (36 atoms, 4×4×4 k-mesh) on 16 vCPUs (AMD EPYC).", "Together these used 25 vCPU-hours.", "Its runs, timed or not, include those on its reference."]}}